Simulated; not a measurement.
{"material": "Hf0.5Zr0.5O2 with Mg on 3.12% of the cation sites, compensating vacancies on 1.56% of the O sites and uncompensated vacancies on 3.12% of the O sites, stress-free", "series": ["Hf0.5Zr0.5O2 with 1 Mg on cation sites, 1 anion vacancy and n uncompensated anion vacancies, in a cell of 32 formula units, stress-free: the number n changes", "Fluorite oxides with 1 Mg on cation sites, 1 anion vacancy and 2 uncompensated anion vacancies, in a cell of 32 formula units, stress-free: the host changes", "Hf0.5Zr0.5O2 with 1 X on cation sites, 1 anion vacancy and 2 uncompensated anion vacancies, in a cell of 32 formula units, stress-free: the element X changes"], "method": "Plane-wave PAW DFT in our DFT code, with static nuclei, in a neutral periodic cell of 32 formula units, Zr16Hf15MgO61. Structures were searched with the learned potential PET-MAD, which also proposed the steps, and relaxed on r²SCAN+rVV10's forces at the k-point (¼, ¼, ¼). Values in r²SCAN, PBEsol and LDA are each relaxed again in that functional, on its own lattice, and HSE06's are single points on the r²SCAN+rVV10 structures. Energies, gaps and charges are taken on four k-points that include Γ, after a search for lower electronic states, which also tries spin in the main method, and in the others if the gap is narrow. A gap is between the last filled and the first empty level there, a defect's included. The smooth cutoff is centred at 570 eV, or 510 eV in HSE06. The cell's edges are free and its angles held. The polar phase's long axis is a, its polar and spacer layers alternate along b, and its polar axis is c. Space groups are those of the pure oxides. The starting state was tested for a plateau by relaxing its atoms further, towards 0.001 eV/Å, and then its cell if they moved, and any fall of over 0.5 meV per formula unit was kept. The reversed states and any minimum on a route weren't tested so. The cations are in one fixed quasi-random arrangement. Coordinations are Hoppe's effective ones, with their weighted bond lengths. The dopants' and vacancies' sites aren't searched again in the reversed state, so it can differ in energy. Uniform reversal is a climbing elastic band on which the rows of anions along c are held in step, as is the ions' net shift along a and b. The atoms are otherwise free. A barrier is its top over the starting state. That top wasn't tested for a second unstable direction, so a lower way may lie beside it. The polarisation is half the charge that a reversal moves along c, by Berry phases. Those phases, and the images' and the reversed state's energies, are at (¼, ¼, ¼). The steepest slope is the field along c at which the band's own path would run downhill throughout. Nothing is relaxed in a field, so it only estimates the intrinsic coercive field. Real films switch by nuclei and moving walls, at lower fields.", "known_errors": ["The checks against measurements give mean differences, for r²SCAN+rVV10 unless another method is named. Our marks were set beforehand. A value's is in brackets, and changes between compositions or stresses have to be within 50% of their size, with 80% going the right way.", "The polarisation by the tetragonal route, against spontaneous ones inferred from Y-doped HfO2 films: 12% off on 3 values (mark 20%). This met our marks.", "That polarisation, against √3 times the remanent one of (111) HfO2 films with Ce, Y or Zr: 2.1 times as large on 5 values (mark 20%); the changes are 46% off; 2 of 2 go the right way. This missed our marks. A remanent value counts only the part of a film that is polar and switches.", "The steepest slope of a uniform reversal's energy against its polarisation, on the route where it's least, against the coercive fields along c of (111) HfO2 films with Ce, Y or Zr: 7.7 times as large on 5 values (mark 50%). This missed our marks. Films switch by nuclei and moving walls.", "Barriers have no measured values. Other dopants weren't checked, nor the effects of vacancies or strain.", "VASP's r²SCAN+rVV10 differs by 4% on 22 barriers (of 74 meV per formula unit on average).", "In undoped crystals, on 24 barriers (of 106 meV per formula unit on average), the differences from the RPA are 5% for r²SCAN+rVV10, 7% for r²SCAN, 5% for PBEsol, 9% for LDA and 12% for HSE06.", "The free path is searched twice, the second time harder, and the lower sound one is kept. ", "Our DFT code warns that the Berry phases' mesh is coarse, but 2×2×4 k-points changed 15 polarisations by 0.3% at most.", "Another quasi-random arrangement of the dopants changed 48 uniform barriers by 11% on average, and 37 meV per formula unit at most."], "starting_state": {"r²SCAN+rVV10": {"a_b_c_A": [5.222, 5.036, 5.063], "volume_per_cation_site_A3": 33.29, "by_element": {"Mg": {"coordination": 5.7, "bond_A": 2.121, "bader_charge_e": 1.77}, "Hf": {"coordination": 6.5, "bond_A": 2.124, "bader_charge_e": 2.66}, "Zr": {"coordination": 6.4, "bond_A": 2.141, "bader_charge_e": 2.6}, "O": {"coordination": 3.4, "bond_A": 2.133, "bader_charge_e": -1.36}}, "mean_anion_shifts_from_fluorite_A": {"tetragonal_along_a": 0.34, "polar_along_c": 0.27, "antipolar_along_c": 0.264}}, "gap_eV": {"r²SCAN+rVV10": 1.72, "HSE06": 2.37}}, "uniform_reversal": {"by the tetragonal structure": {"motion": "The threefold oxygens go back through their fluorite sites, and the same layers end polar.", "barrier_meV_per_formula_unit": {"r²SCAN+rVV10": 59.2, "r²SCAN": 56.6, "PBEsol": 57.7, "LDA": 56.1, "HSE06": 55.4}, "polarisation_uC_per_cm2": {"r²SCAN+rVV10": 49.9, "r²SCAN": 48.1, "PBEsol": 50.8, "LDA": 52.7}, "steepest_slope_as_a_field_there_and_back_MV_per_cm": {"r²SCAN+rVV10": [9.3, 10.7], "r²SCAN": [10.3, 9.6], "PBEsol": [9.0, 11.0], "LDA": [8.4, 10.8]}, "reversed_state's_energy_meV_per_formula_unit": {"r²SCAN+rVV10": 22.8, "r²SCAN": 22.0, "PBEsol": 20.4, "LDA": 22.1}, "r²SCAN+rVV10": {"tetragonal_minimum": "yes", "anions'_mean_travel_against_the_cations_A": 0.552, "effective_charge_of_an_anion_over_that_travel_e": -1.97, "images": {"charge_switched_uC_per_cm2": [0.0, 4.5, 9.9, 16.3, 25.1, 30.6, 37.1, 44.4, 53.8, 73.7, 82.2, 90.9, 99.8], "energy_meV_per_formula_unit": [0.0, 3.3, 12.1, 24.0, 31.7, 30.7, 29.3, 31.5, 39.9, 59.1, 52.9, 35.2, 22.8], "largest_force_left_eV_per_A": 0.07}}, "top": {"r²SCAN+rVV10": {"a_b_c_A": [5.213, 5.06, 5.071], "volume_per_cation_site_A3": 33.44, "by_element": {"Mg": {"coordination": 5.4, "bond_A": 2.1, "bader_charge_e": 1.77}, "Hf": {"coordination": 6.1, "bond_A": 2.115, "bader_charge_e": 2.67}, "Zr": {"coordination": 6.2, "bond_A": 2.139, "bader_charge_e": 2.59}, "O": {"coordination": 3.2, "bond_A": 2.126, "bader_charge_e": -1.37}}, "mean_anion_shifts_from_fluorite_A": {"tetragonal_along_a": 0.3, "polar_along_c": -0.13, "antipolar_along_c": -0.11}}, "gap_eV": {"r²SCAN+rVV10": 1.62, "HSE06": 2.28}}}, "with the layers changing roles": {"motion": "The spacer layers turn polar as the polar ones turn into spacers. Halfway is the Pbcn structure, or the tetragonal one where the antipolar shift vanishes.", "barrier_meV_per_formula_unit": {"r²SCAN+rVV10": 51.8, "r²SCAN": 50.8, "PBEsol": 50.6, "LDA": 47.8, "HSE06": 49.4}, "polarisation_uC_per_cm2": {"r²SCAN+rVV10": 48.3, "r²SCAN": 46.3, "PBEsol": 49.1, "LDA": 50.9}, "steepest_slope_as_a_field_there_and_back_MV_per_cm": {"r²SCAN+rVV10": [10.1, 5.7], "PBEsol": [10.0, 5.7], "LDA": [9.0, 5.1]}, "reversed_state's_energy_meV_per_formula_unit": {"r²SCAN+rVV10": 30.6, "r²SCAN": 29.7, "PBEsol": 29.9, "LDA": 31.0}, "no_field": "In r²SCAN the band takes another way, or is too irregular for one.", "antipolar_shift_near_halfway_A": {"r²SCAN+rVV10": 0.03, "r²SCAN": 0.04, "PBEsol": 0.03, "LDA": 0.02}, "r²SCAN+rVV10": {"anions'_mean_travel_against_the_cations_A": 0.518, "effective_charge_of_an_anion_over_that_travel_e": -2.03, "images": {"charge_switched_uC_per_cm2": [0.0, 2.2, 4.3, 6.8, 10.1, 14.1, 18.5, 22.8, 27.4, 31.9, 34.4, 34.0, 39.8, 41.3, 41.4, 42.6, 49.0, 58.1, 63.2, 69.4, 72.9, 77.3, 81.4, 85.4, 89.3, 93.0, 96.5], "energy_meV_per_formula_unit": [0.0, 0.8, 2.7, 6.2, 12.6, 21.1, 29.1, 34.5, 37.1, 37.4, 36.6, 36.7, 35.4, 35.5, 35.5, 35.4, 37.7, 45.3, 49.7, 51.8, 51.1, 48.3, 44.1, 39.3, 35.2, 31.9, 30.6], "largest_force_left_eV_per_A": 0.08}}, "top": {"r²SCAN+rVV10": {"a_b_c_A": [5.2, 5.063, 5.067], "volume_per_cation_site_A3": 33.35, "by_element": {"Mg": {"coordination": 4.7, "bond_A": 2.072, "bader_charge_e": 1.77}, "Hf": {"coordination": 6.2, "bond_A": 2.116, "bader_charge_e": 2.67}, "Zr": {"coordination": 6.3, "bond_A": 2.147, "bader_charge_e": 2.6}, "O": {"coordination": 3.3, "bond_A": 2.131, "bader_charge_e": -1.37}}, "mean_anion_shifts_from_fluorite_A": {"tetragonal_along_a": 0.286, "polar_along_c": -0.102, "antipolar_along_c": 0.096}}, "gap_eV": {"r²SCAN+rVV10": 1.51, "HSE06": 2.17}}}, "across the cation planes": {"motion": "The threefold oxygens go on through a plane of cations, by the Pbcm structure. That moves charge the opposite way to the other two routes.", "barrier_meV_per_formula_unit": {"r²SCAN+rVV10": 139.1, "r²SCAN": 152.3, "PBEsol": 138.3, "LDA": 132.0, "HSE06": 169.8}, "polarisation_uC_per_cm2": {"r²SCAN+rVV10": 66.7, "r²SCAN": 67.9, "PBEsol": 66.3, "LDA": 66.3}, "steepest_slope_as_a_field_there_and_back_MV_per_cm": {"r²SCAN+rVV10": [14.6, 13.9], "r²SCAN": [15.7, 15.2], "PBEsol": [14.8, 14.8], "LDA": [14.7, 14.0]}, "reversed_state's_energy_meV_per_formula_unit": {"r²SCAN+rVV10": 18.2, "r²SCAN": 17.7, "PBEsol": 16.3, "LDA": 17.8}, "r²SCAN+rVV10": {"anions'_mean_travel_against_the_cations_A": 0.727, "effective_charge_of_an_anion_over_that_travel_e": -2.0, "images": {"charge_switched_uC_per_cm2": [0.0, 7.5, 17.8, 32.0, 49.9, 70.3, 86.3, 101.2, 114.4, 124.9, 133.4], "energy_meV_per_formula_unit": [0.0, 7.4, 32.6, 75.2, 119.4, 139.1, 125.6, 91.3, 53.6, 27.2, 18.2], "largest_force_left_eV_per_A": 0.08}}, "top": {"r²SCAN+rVV10": {"a_b_c_A": [5.267, 5.0, 4.928], "volume_per_cation_site_A3": 32.45, "by_element": {"Mg": {"coordination": 5.0, "bond_A": 2.025, "bader_charge_e": 1.76}, "Hf": {"coordination": 6.0, "bond_A": 2.11, "bader_charge_e": 2.64}, "Zr": {"coordination": 5.9, "bond_A": 2.13, "bader_charge_e": 2.58}, "O": {"coordination": 3.1, "bond_A": 2.108, "bader_charge_e": -1.36}}, "mean_anion_shifts_from_fluorite_A": {"tetragonal_along_a": 0.375, "polar_along_c": 0.638, "antipolar_along_c": 0.637}}, "gap_eV": {"r²SCAN+rVV10": 1.31, "HSE06": 1.94}}}}, "easiest_uniform_route": {"r²SCAN+rVV10": "with the layers changing roles", "r²SCAN": "with the layers changing roles", "PBEsol": "with the layers changing roles", "HSE06": "with the layers changing roles"}, "lowest_free_path_found": {"no_result": "PET-MAD would relax an uncompensated vacancy as a charged one, so it searched for a free path with those filled. "}, "changes": {"from": "Hf0.5Zr0.5O2 with Mg on 3.12% of the cation sites and compensating vacancies on 1.56% of the O sites, stress-free", "the barrier to uniform reversal by the tetragonal structure, in meV per formula unit": {"r²SCAN+rVV10": 10.9, "r²SCAN": 7.8, "PBEsol": 11.8, "LDA": 13.9, "HSE06": 9.0, "methods_agree_on_the_sign": "yes"}, "the barrier to uniform reversal with the layers changing roles, in meV per formula unit": "Not compared, as the two cases' bands pass by different structures halfway.", "the barrier to uniform reversal across the cation planes, in meV per formula unit": {"r²SCAN+rVV10": -4.5, "r²SCAN": -2.4, "PBEsol": -7.8, "LDA": -11.8, "HSE06": -1.7, "methods_agree_on_the_sign": "too close to tell"}, "the polarisation that reverses by the tetragonal structure, in μC/cm²": {"r²SCAN+rVV10": 0.3, "r²SCAN": 0.2, "PBEsol": 0.5, "LDA": 0.6, "methods_agree_on_the_sign": "too close to tell"}, "the polarisation that reverses across the cation planes, in μC/cm²": {"r²SCAN+rVV10": 0.4, "r²SCAN": 0.4, "PBEsol": 0.3, "LDA": 0.3, "methods_agree_on_the_sign": "too close to tell"}}, "r²SCAN+rVV10_structure_at_the_top_with_the_layers_changing_roles": {"cell_A": [[10.4, 0.0, 0.0], [0.0, 10.127, 0.0], [0.0, 0.0, 10.134]], "fractional_positions": {"Mg": "0.0236 0.0058 0.0355", "Hf": "0.0089 0.9965 0.5256; 0.9950 0.2475 0.7767; 0.0068 0.4858 0.5217; 0.9884 0.7535 0.2709; 0.2591 0.2552 0.5269; 0.2580 0.7589 0.5276; 0.4898 0.2564 0.2767; 0.4939 0.2574 0.7749; 0.5040 0.4974 0.0285; 0.5074 0.4956 0.5247; 0.4904 0.7536 0.2785; 0.7359 0.0068 0.7635; 0.7587 0.2428 0.0207; 0.7605 0.2580 0.5202; 0.7429 0.7347 0.0341", "Zr": "0.9887 0.2437 0.2633; 0.0043 0.5001 0.0195; 0.0156 0.7265 0.7613; 0.2361 0.9950 0.2765; 0.2368 0.9956 0.7790; 0.2551 0.2513 0.0258; 0.2365 0.4975 0.2761; 0.2462 0.4952 0.7801; 0.2537 0.7590 0.0295; 0.5077 0.9981 0.0251; 0.5031 0.0034 0.5188; 0.4967 0.7542 0.7716; 0.7480 0.9945 0.2663; 0.7420 0.5009 0.2670; 0.7478 0.4984 0.7756; 0.7589 0.7582 0.5290", "O": "0.1589 0.1212 0.1360; 0.0838 0.1076 0.3772; 0.1647 0.1074 0.6226; 0.0940 0.1124 0.8780; 0.0985 0.3725 0.1490; 0.1463 0.3678 0.4011; 0.1080 0.3633 0.6485; 0.1449 0.3739 0.9020; 0.1527 0.6148 0.1248; 0.0808 0.6105 0.3813; 0.1554 0.6216 0.6450; 0.1071 0.8671 0.1517; 0.1421 0.8639 0.3990; 0.1093 0.8669 0.6429; 0.1305 0.8551 0.8927; 0.4145 0.1458 0.1236; 0.3372 0.1410 0.3783; 0.4146 0.1476 0.6250; 0.3407 0.1412 0.8746; 0.3502 0.3865 0.1487; 0.3936 0.3858 0.4001; 0.3578 0.3867 0.6473; 0.3984 0.3855 0.8982; 0.4128 0.6417 0.1298; 0.3315 0.6424 0.3787; 0.4103 0.6408 0.6280; 0.3360 0.6403 0.8811; 0.3564 0.8904 0.1472; 0.3905 0.8832 0.3994; 0.3564 0.8863 0.6484; 0.3960 0.8836 0.8962; 0.6583 0.1086 0.1248; 0.5849 0.1076 0.3681; 0.6580 0.1210 0.6227; 0.5910 0.1170 0.8768; 0.5992 0.3757 0.1519; 0.6424 0.3651 0.4001; 0.6085 0.3764 0.6520; 0.6482 0.3713 0.8991; 0.5817 0.6049 0.3709; 0.6563 0.6224 0.6380; 0.5985 0.6244 0.8966; 0.6018 0.8569 0.1424; 0.6444 0.8646 0.3954; 0.6046 0.8769 0.6468; 0.6650 0.8737 0.8972; 0.9028 0.1255 0.1300; 0.8336 0.1369 0.3785; 0.9118 0.1383 0.6273; 0.8430 0.1302 0.8748; 0.8462 0.3695 0.1478; 0.8964 0.3793 0.3981; 0.8564 0.3825 0.6486; 0.8960 0.3795 0.8960; 0.8926 0.6209 0.1412; 0.8293 0.6436 0.3807; 0.9074 0.6288 0.6257; 0.8595 0.6499 0.8858; 0.8514 0.8667 0.1392; 0.8957 0.8841 0.3987; 0.8611 0.8801 0.6669"}}, "run_times": ["tighter r²SCAN+rVV10 relaxations of the phases in our DFT code, 4 runs (93 atoms): 67 to 126 s each on 8 vCPUs (AMD EPYC 9755).", "one route's r²SCAN+rVV10 relaxations and elastic bands in our DFT code, with starts and steps from PET-MAD, 3 runs (93 atoms): 1,462 to 17,491 s each on 8 vCPUs (AMD EPYC 9755).", "a search for paths with PET-MAD, and its r²SCAN+rVV10 saddles in our DFT code, 2 runs (93 atoms): 1,685 to 2,073 s each on 16 vCPUs (AMD EPYC 9755, Intel Xeon 6975P-C).", "r²SCAN+rVV10 single points in our DFT code, with a search for lower electronic states and Bader charges (93 atoms): 3,917 s on 8 vCPUs (AMD EPYC 9755).", "the phases, bands and saddle relaxed again in r²SCAN, in our DFT code, with steps from PET-MAD (93 atoms): 15,740 s on 8 vCPUs (AMD EPYC 9755).", "tighter r²SCAN relaxations of the phases in our DFT code (93 atoms): 427 s on 8 vCPUs (AMD EPYC 9755).", "r²SCAN single points in our DFT code, with a search for lower electronic states (93 atoms): 814 s on 8 vCPUs (AMD EPYC 9755).", "the phases, bands and saddle relaxed again in PBEsol, in our DFT code, with steps from PET-MAD (93 atoms): 5,598 s on 8 vCPUs (AMD EPYC 9755).", "tighter PBEsol relaxations of the phases in our DFT code (93 atoms): 242 s on 8 vCPUs (AMD EPYC 9755).", "PBEsol single points in our DFT code, with a search for lower electronic states (93 atoms): 337 s on 8 vCPUs (AMD EPYC 9755).", "the phases, bands and saddle relaxed again in LDA, in our DFT code, with steps from PET-MAD (93 atoms): 3,786 s on 8 vCPUs (AMD EPYC 9755).", "tighter LDA relaxations of the phases in our DFT code (93 atoms): 239 s on 8 vCPUs (AMD EPYC 9755).", "LDA single points in our DFT code, with a search for lower electronic states (93 atoms): 351 s on 8 vCPUs (AMD EPYC 9755).", "HSE06 single points in our DFT code, with a search for lower electronic states (93 atoms): 191 s on one H100.", "r²SCAN+rVV10 single points in our DFT code, with a search for lower electronic states and Berry phases (93 atoms): 3,135 s on 8 vCPUs (AMD EPYC 9755).", "r²SCAN single points in our DFT code, with a search for lower electronic states and Berry phases (93 atoms): 3,388 s on 8 vCPUs (AMD EPYC 9755).", "PBEsol single points in our DFT code, with a search for lower electronic states and Berry phases (93 atoms): 1,213 s on 8 vCPUs (AMD EPYC 9755).", "LDA single points in our DFT code, with a search for lower electronic states and Berry phases (93 atoms): 841 s on 8 vCPUs (AMD EPYC 9755)."]}